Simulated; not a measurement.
{"formula": "La2AgSn8", "space_group": "P4/mmm", "property": "Mössbauer parameters", "of": {"nucleus": "119Sn"}, "method": {"name": "r²SCAN", "program": "dft", "known_error": "In our tests its isomer shifts missed 27 measured ones by 0.12 mm/s on average, and its splittings were typically a quarter off, and too large for tin(II)."}, "notes": ["The parameters are for atoms at rest. Velocities are for the γ ray of 23.87 keV. The splitting has the sign of eQVzz, for the excited level's tabulated quadrupole moment Q of −132 mb (Stone, IAEA, INDC(NDS)-0833, 2021). A site's number counts its element's sites in the structure's order.", "The isomer shift is against CaSnO₃ or SnO₂, from the density at the nucleus by a straight line that is fitted to the measured shifts of 27 sites. How well it ranks similar crystals hasn't been tested.", "Spin–orbit coupling is left out, which can move the gradients at and beside Sn. In our tests it moved some heavy elements' by next to nothing, and Bi's in Bi₂Se₃ by over half.", "The remaining notes are on the crystal's structure and ground state.", "r²SCAN puts grey tin, the reference for Sn, about 0.1 eV per atom too far below white tin, the metal (against the real difference in Mehl et al., arXiv:2010.07168). So a metal's formation energy can be about 0.1 eV too high for each Sn atom, as our fit to measured intermetallics also finds, with a wide scatter. That changes its energy above the hull only where elemental Sn is a competing phase."], "values": {"sites": {"Sn1": {"isomer_shift_mm_per_s": 2.41, "quadrupole_splitting_mm_per_s": -1.63, "Vzz_1e21_V_per_m2": 19.6, "asymmetry": 0.2, "Vzz_axis": "at right angles to c"}, "Sn2": {"isomer_shift_mm_per_s": 2.52, "quadrupole_splitting_mm_per_s": -1.78, "Vzz_1e21_V_per_m2": 21.5, "asymmetry": 0, "Vzz_axis": "along c"}, "Sn3": {"isomer_shift_mm_per_s": 2.67, "quadrupole_splitting_mm_per_s": -0.71, "Vzz_1e21_V_per_m2": 8.49, "asymmetry": 0.14, "Vzz_axis": "at right angles to c"}}, "mean_isomer_shift_mm_per_s": 2.57}, "structure": {"cell": {"a": 4.758, "c": 13.329}, "sites": [["La", "2g", 0, 0, 0.3248], ["Ag", "1a", 0, 0, 0], ["Sn", "2e", 0, 0.5, 0.5], ["Sn", "2h", 0.5, 0.5, 0.3093], ["Sn", "4i", 0, 0.5, 0.1297]], "relaxed_in": "r²SCAN", "starting_structure": "a calculated one from the Alexandria database"}, "ground_state": {"method": "r²SCAN", "program": "dft", "energy_above_hull_meV_per_atom": 98, "magnetic_order": "none"}, "notes_on_the_results": {"notes": ["By Löwdin's projections, Sn1's valence shell holds 1.50 s and 2.51 p electrons, of which the p orbital along the axis of Vzz holds 0.71 electrons, and the two across it 0.90 each on average; Sn2's valence shell holds 1.53 s and 2.49 p electrons, of which the p orbital along the axis of Vzz holds 0.68 electrons, and the two across it 0.91 each on average; Sn3's valence shell holds 1.64 s and 2.51 p electrons, of which the p orbital along the axis of Vzz holds 0.75 electrons, and the two across it 0.88 each on average. These counts move charge from anions to cations, so they compare only between sites with like neighbours, and to about 0.03 electron. In our tests such counts followed large changes of a gradient, but not always those of about 10%. In a few test crystals an s electron was worth about +3.6 mm/s of shift, and a p electron −0.4."]}, "run_times": {"this_property": ["r²SCAN single point with electric field gradients (11 atoms, 600 k-points): 18 s on 16 vCPUs (Intel Xeon).", "r²SCAN single point with electric field gradients (11 atoms, 288 k-points): 32 s on 4 vCPUs (AMD EPYC).", "r²SCAN single point (11 atoms, 288 k-points): 44 s on 4 vCPUs (AMD EPYC).", "Together these used 9.9 vCPU-minutes."]}}